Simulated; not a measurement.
{"material": "amorphous SiO₂/largely crystalline HfO₂ with an oxide layer of 50% Ba and 50% Mg", "family": "dipole layers between amorphous silica and largely crystalline hafnia", "design": {"dopant": "Ba", "codopant": "Mg", "share": 50}, "added_cations_1e14_per_cm2": {"Ba": 3.63, "Mg": 3.63}, "method": "Learned potentials made this structure. NEP89 quenched the two films, and PET-MAD relaxed them, and then, with every mass set to 25 u, melted the middle of the stack at 5000 K, held it at 3200 K for 4.5 ps, cooled it to 1400 K in 9 ps and then to 100 K, and relaxed it. r²SCAN at 500 eV (PAW, Γ point, dipole correction) then relaxed it for up to 12 steps, towards 0.12 eV/Å. Atoms tagged 0 stayed where the potentials put them, and those tagged 2 moved as one body. The undoped stacks' and crystalline oxides' values were calculated beforehand in the DFT code, with the same PAW files. A threshold shift is the vacuum step of a blank, which is the same stack with a layer of HfO₂, less this stack's.", "check_against_measurements": "This method missed its check: for six elements, differences between mean shifts were 0.32 V off, where 0.25 was allowed and predicting no change gives 0.44. That supports a large change's direction, and not its size. The other quantities are unchecked. No measured shift was compared for Ba.", "limits": "There is no silicon channel, gate metal or fixed charge, and the layer was put at the interface by hand. The potentials have no explicit long-range electrostatics. PET-MAD's energies favour large dipoles more than r²SCAN's do, so it probably exaggerates differences between layers. The slab's free faces can set its gap. The melt's height is fixed by an assumed volume for each oxide, which the added thickness mostly repeats.", "note": "This is one small glass. Its step scatters from glass to glass by 0.6 to 1.2 V, depending on the layer, so only the mean of many is a prediction. A state's shares are as the DFT code divides it among the atoms, and another division would give other shares.", "zero_of_the_shifts": "The blank only adds HfO₂ to HfO₂, which should shift nothing, yet its vacuum step lies 0.26 ± 0.05 V from that of the stack with no layer, for an unknown cause. So the zero of these shifts is unsure by about that much, and those from the blank were mostly more negative than the measured ones.", "threshold_shift_of_all_cells_V": {"mean": -0.983, "standard_error": 0.074, "cells": 128, "mean_from_the_stack_with_no_layer": -0.718}, "r2SCAN": {"vacuum_step_hafnia_less_silica_eV": -0.094, "slab_gap_eV": 3.654, "highest_filled_state_shares": {"Si": 0.0, "O": 0.96, "Hf": 0.04, "Mg": 0.0, "Ba": 0.0}, "lowest_empty_state_shares": {"Si": 0.22, "O": 0.66, "Hf": 0.02, "Mg": 0.03, "Ba": 0.08}, "threshold_shift_V": -1.839, "largest_force_left_eV_per_angstrom": 0.074, "dopants": {"Ba": {"effective_coordination_number": 5.18, "oxygen_bond_angstrom": 2.691, "share_of_its_oxygens_on_Si": 0.38, "share_of_its_oxygens_on_Hf": 0.75}, "Mg": {"effective_coordination_number": 4.18, "oxygen_bond_angstrom": 2.035, "share_of_its_oxygens_on_Si": 0.56, "share_of_its_oxygens_on_Hf": 0.67}}, "Si_O_Si_bridges": 41, "oxygens_on_one_Si": 14, "O_O_bonds": 0}, "structure_from_the_learned_potentials": {"cell_angstrom": [10.5, 10.5, 29.0], "elements": "Si O O O O Si Si O O O Si O Si O O Si Si O Si Si O O O O O O O Si O O Si O O O O O O O Si O Si Si O O Si O Si O O O O Si O O O O Si O O O Si O O Si O O Si O O Si Si Si O Hf Hf O O O O O O O O Hf O Hf O O O O O Hf O Hf O Hf O O O O O Hf Hf O O Hf Hf O O O O O Hf Hf O O O O Hf Hf O O O O Hf Hf O O O O Hf Hf O O Hf Hf O Hf Hf O O O Hf O Mg O Mg O Ba Mg Ba O O Ba O Mg O O O Ba", "tags": "0000010110110111001010101011001011000011011001010110110111100001101001002212221211111122212121211221211122121112221111221221121112222221122122111111111111111111", "positions_angstrom": [[2.89, 8.423, 5.836], [7.888, 6.806, 6.184], [8.286, 2.009, 7.162], [9.665, 8.575, 5.688], [4.387, 8.602, 5.261], [4.767, 2.449, 11.788], [6.776, 9.222, 8.718], [5.982, 2.256, 10.7], [10.35, 4.05, 13.077], [8.072, 8.752, 7.854], [9.28, 0.631, 12.655], [9.039, 4.738, 10.914], [1.938, 3.24, 6.903], [7.005, 0.371, 9.178], [8.631, 8.065, 14.263], [8.597, 5.864, 9.872], [1.843, 8.073, 8.377], [3.144, 2.26, 6.423], [8.821, 8.294, 12.711], [1.388, 6.0, 6.378], [4.334, 3.998, 11.814], [4.971, 0.527, 5.671], [10.453, 7.98, 12.266], [1.742, 9.541, 5.479], [6.989, 6.04, 9.98], [8.966, 5.626, 8.372], [9.533, 7.203, 10.109], [8.581, 7.198, 15.655], [0.643, 9.047, 7.836], [0.4, 2.81, 6.599], [0.135, 1.623, 10.238], [2.182, 4.626, 6.14], [1.333, 8.567, 15.318], [2.851, 9.916, 12.606], [7.006, 9.18, 5.426], [5.868, 2.868, 6.115], [1.496, 6.551, 7.909], [10.315, 5.756, 6.08], [0.456, 7.203, 10.855], [6.306, 8.487, 10.052], [8.16, 8.385, 6.259], [6.444, 7.161, 11.01], [8.877, 1.677, 13.819], [10.125, 0.452, 6.208], [8.85, 5.644, 6.749], [1.268, 0.627, 10.83], [0.329, 9.528, 6.298], [1.674, 7.956, 10.017], [4.987, 1.571, 8.174], [0.572, 3.137, 10.636], [0.974, 5.695, 11.189], [9.874, 1.693, 7.18], [9.334, 1.3, 11.174], [7.698, 7.366, 12.032], [2.157, 7.042, 5.401], [5.002, 1.754, 13.249], [0.308, 9.121, 16.467], [3.559, 1.566, 11.141], [8.333, 9.807, 12.408], [5.635, 9.435, 7.591], [4.702, 1.822, 6.582], [6.578, 3.609, 8.477], [3.113, 8.473, 7.453], [0.002, 4.342, 11.548], [0.157, 0.037, 13.327], [1.97, 3.516, 8.488], [2.387, 0.838, 12.007], [10.328, 1.296, 8.665], [8.047, 4.34, 6.285], [6.24, 1.844, 9.173], [7.188, 3.207, 7.007], [5.518, 9.542, 5.977], [3.656, 2.275, 21.912], [0.156, 0.805, 23.305], [2.617, 2.639, 18.067], [7.152, 2.275, 21.916], [5.401, 4.762, 23.682], [5.407, 7.203, 23.732], [8.986, 8.707, 20.018], [5.408, 10.012, 23.678], [6.974, 3.898, 17.612], [8.92, 3.822, 20.049], [3.761, 7.604, 18.537], [2.978, 7.166, 15.689], [0.694, 3.375, 17.945], [0.35, 4.525, 19.654], [0.153, 4.803, 21.724], [0.15, 7.526, 21.919], [0.161, 10.054, 21.72], [8.086, 0.876, 18.989], [1.909, 10.009, 23.676], [3.692, 2.485, 14.672], [3.653, 4.803, 21.726], [0.074, 4.857, 16.59], [0.154, 2.277, 21.918], [3.833, 5.573, 19.571], [1.841, 8.806, 20.195], [3.654, 7.524, 21.922], [8.902, 4.762, 23.68], [9.259, 5.764, 15.34], [7.158, 7.522, 21.913], [0.42, 1.62, 14.83], [5.571, 7.682, 17.386], [10.102, 5.844, 18.299], [1.908, 1.951, 23.728], [3.657, 0.805, 23.303], [7.004, 4.554, 19.469], [8.9, 7.207, 23.739], [3.136, 7.163, 13.761], [2.059, 1.81, 13.351], [6.649, 9.331, 17.721], [3.66, 10.049, 21.721], [7.154, 6.056, 23.309], [8.902, 3.392, 22.207], [4.013, 4.343, 14.554], [10.387, 0.191, 16.142], [3.676, 4.289, 18.097], [1.716, 5.688, 16.137], [7.153, 0.807, 23.307], [8.904, 8.642, 22.204], [3.056, 0.771, 18.7], [1.902, 4.759, 23.68], [8.908, 10.015, 23.672], [5.393, 9.074, 20.106], [5.675, 4.379, 16.104], [1.904, 8.64, 22.204], [4.655, 6.137, 16.291], [9.918, 3.13, 15.646], [5.341, 3.806, 20.118], [5.402, 1.955, 23.734], [5.403, 3.394, 22.207], [5.407, 8.64, 22.205], [1.898, 7.201, 23.734], [7.155, 10.052, 21.724], [0.149, 6.055, 23.31], [7.345, 9.711, 19.566], [1.896, 3.186, 20.05], [1.905, 3.393, 22.204], [3.651, 6.054, 23.312], [7.108, 6.973, 16.213], [8.902, 1.955, 23.734], [7.155, 4.8, 21.725], [3.507, 9.46, 19.472], [5.888, 6.204, 19.015], [8.744, 3.879, 14.193], [4.92, 2.423, 16.221], [4.163, 5.567, 13.014], [1.836, 5.965, 19.725], [0.11, 0.584, 19.426], [0.537, 7.592, 19.219], [3.618, 4.812, 9.481], [9.47, 8.183, 16.591], [2.115, 2.15, 16.008], [5.089, 9.141, 13.553], [5.122, 6.86, 11.81], [1.44, 8.876, 13.415], [6.905, 4.118, 14.692], [0.99, 9.004, 17.895], [4.386, 8.67, 16.004], [7.474, 1.352, 16.612]]}, "structure_after_r2SCAN": {"cell_angstrom": [10.5, 10.5, 29.0], "elements": "Si O O O O Si Si O O O Si O Si O O Si Si O Si Si O O O O O O O Si O O Si O O O O O O O Si O Si Si O O Si O Si O O O O Si O O O O Si O O O Si O O Si O O Si O O Si Si Si O Hf Hf O O O O O O O O Hf O Hf O O O O O Hf O Hf O Hf O O O O O Hf Hf O O Hf Hf O O O O O Hf Hf O O O O Hf Hf O O O O Hf Hf O O O O Hf Hf O O Hf Hf O Hf Hf O O O Hf O Mg O Mg O Ba Mg Ba O O Ba O Mg O O O Ba", "tags": "0000010110110111001010101011001011000011011001010110110111100001101001002212221211111122212121211221211122121112221111221221121112222221122122111111111111111111", "positions_angstrom": [[2.89, 8.423, 5.836], [7.888, 6.806, 6.184], [8.286, 2.009, 7.162], [9.665, 8.575, 5.688], [4.387, 8.602, 5.261], [4.963, 2.597, 11.829], [6.776, 9.222, 8.718], [6.115, 2.264, 10.713], [10.443, 4.044, 13.104], [8.072, 8.752, 7.854], [9.386, 0.819, 12.689], [9.076, 4.834, 10.972], [1.938, 3.24, 6.903], [7.01, 0.376, 9.162], [8.71, 8.229, 14.249], [8.656, 5.921, 9.878], [1.843, 8.073, 8.377], [3.144, 2.26, 6.423], [8.914, 8.478, 12.707], [1.388, 6.0, 6.378], [4.648, 4.163, 11.946], [4.971, 0.527, 5.671], [10.535, 8.154, 12.236], [1.742, 9.541, 5.479], [7.061, 6.112, 10.013], [8.966, 5.626, 8.372], [9.623, 7.243, 10.065], [8.875, 7.357, 15.627], [0.643, 9.047, 7.836], [0.4, 2.81, 6.599], [0.209, 1.747, 10.206], [2.182, 4.626, 6.14], [1.653, 8.953, 15.262], [3.006, 10.142, 12.485], [7.006, 9.18, 5.426], [5.868, 2.868, 6.115], [1.496, 6.551, 7.909], [10.315, 5.756, 6.08], [0.499, 7.288, 10.88], [6.294, 8.521, 10.055], [8.16, 8.385, 6.259], [6.541, 7.239, 11.041], [8.965, 1.825, 13.872], [10.125, 0.452, 6.208], [8.85, 5.644, 6.749], [1.412, 0.833, 10.771], [0.329, 9.528, 6.298], [1.734, 7.977, 10.016], [4.987, 1.571, 8.174], [0.623, 3.29, 10.587], [0.999, 5.789, 11.285], [9.874, 1.693, 7.18], [9.442, 1.464, 11.192], [7.834, 7.542, 11.982], [2.157, 7.042, 5.401], [5.153, 1.82, 13.256], [0.58, 9.395, 16.415], [3.647, 1.915, 11.124], [8.436, 9.993, 12.43], [5.635, 9.435, 7.591], [4.702, 1.822, 6.582], [6.578, 3.609, 8.477], [3.113, 8.473, 7.453], [0.03, 4.415, 11.588], [0.308, 0.253, 13.275], [1.97, 3.516, 8.488], [2.517, 1.081, 11.962], [10.328, 1.296, 8.665], [8.047, 4.34, 6.285], [6.254, 1.861, 9.164], [7.188, 3.207, 7.007], [5.518, 9.542, 5.977], [4.163, 2.614, 21.827], [0.662, 1.143, 23.22], [3.147, 2.931, 17.925], [7.658, 2.613, 21.832], [5.908, 5.101, 23.597], [5.914, 7.542, 23.648], [9.506, 8.974, 19.922], [5.914, 10.35, 23.593], [7.244, 4.123, 17.615], [9.409, 4.114, 19.963], [4.183, 7.954, 18.468], [3.266, 7.544, 15.699], [1.227, 3.724, 17.836], [0.844, 4.838, 19.566], [0.66, 5.141, 21.64], [0.657, 7.864, 21.835], [0.668, 10.392, 21.636], [8.545, 1.124, 18.921], [2.415, 10.347, 23.591], [3.884, 2.637, 14.697], [4.16, 5.142, 21.641], [0.408, 5.119, 16.544], [0.661, 2.616, 21.834], [4.264, 5.899, 19.532], [2.321, 9.165, 20.106], [4.161, 7.862, 21.837], [9.409, 5.101, 23.595], [9.545, 5.939, 15.227], [7.665, 7.86, 21.828], [0.593, 1.858, 14.807], [5.946, 7.999, 17.306], [10.436, 6.081, 18.222], [2.415, 2.289, 23.643], [4.164, 1.143, 23.218], [7.473, 4.896, 19.405], [9.407, 7.545, 23.655], [3.372, 7.425, 13.778], [2.226, 2.031, 13.316], [7.093, 9.606, 17.624], [4.167, 10.387, 21.636], [7.661, 6.394, 23.224], [9.409, 3.731, 22.122], [4.138, 4.497, 14.655], [10.551, 0.425, 16.103], [4.158, 4.666, 17.996], [1.998, 6.058, 16.088], [7.66, 1.145, 23.222], [9.41, 8.981, 22.12], [3.474, 1.089, 18.642], [2.408, 5.097, 23.596], [9.415, 10.354, 23.588], [5.89, 9.383, 20.024], [5.794, 4.623, 16.256], [2.41, 8.978, 22.119], [4.973, 6.478, 16.158], [10.124, 3.335, 15.704], [5.83, 4.125, 20.05], [5.909, 2.294, 23.65], [5.91, 3.733, 22.122], [5.914, 8.979, 22.121], [2.405, 7.539, 23.649], [7.661, 10.39, 21.639], [0.656, 6.393, 23.225], [7.837, 9.954, 19.473], [2.446, 3.562, 19.95], [2.412, 3.731, 22.12], [4.158, 6.392, 23.227], [7.481, 7.089, 16.325], [9.409, 2.294, 23.649], [7.662, 5.138, 21.64], [3.994, 9.816, 19.435], [6.282, 6.517, 18.947], [8.863, 4.08, 14.321], [4.894, 2.663, 16.436], [4.418, 5.748, 13.18], [2.263, 6.327, 19.623], [0.583, 0.948, 19.337], [0.898, 7.97, 19.254], [3.339, 4.806, 9.812], [9.839, 8.339, 16.468], [2.304, 2.299, 15.938], [5.276, 9.393, 13.408], [5.266, 6.978, 11.904], [1.611, 9.122, 13.348], [7.0, 4.186, 14.829], [1.277, 9.294, 17.832], [4.764, 9.008, 15.916], [7.77, 1.656, 16.604]]}, "run_times": ["melt and quench of 2 cells with the learned potential PET-MAD, 64 runs (160 atoms): 2,010 to 4,848 s each on 4 vCPUs (AMD EPYC, Intel Xeon).", "r²SCAN relaxation, 128 runs (160 atoms): 110 to 1,041 s each on 16 vCPUs (AMD EPYC, Intel Xeon).", "HSE06 single point, 4 runs (160 atoms): 398 to 559 s each on 16 vCPUs (AMD EPYC)."]}